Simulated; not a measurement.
{"material": "Cu₅Zn₈", "family": "compounds of solder joints and wire bonds", "design": {"compound": "Cu5Zn8", "pad": "Cu", "solder": "Zn"}, "formula": "Cu5Zn8", "started_from": "a measured structure of the plain compound (Brandon et al., Acta Crystallographica B, 1974; Crystallography Open Database 1100057)", "space_group_of_that_start": "I-43m", "method": "r²SCAN, at 0 K, with the cell and atoms relaxed and without spin–orbit coupling", "check_against_measurements": {"summary": "For plain compounds the change of volume passed its check against diffraction, where differences between two missed by 1.6 percentage points (root mean square, 106 crystals), or 2.1 for those of Fe and Co (19). Differences in the heat missed calorimetry's by 11 kJ for each mole of atoms on 44 crystals, and by 9 on 8 of Fe and Co. Young's modulus was compared with measurements on 15, one of them calculated in another structure, while Fe₃Al, tried later, gave no value. The energy above rivals is unchecked.", "properties": {"change of volume": {"bar": "met", "least_change_taken_as_resolved": "2.2 percentage points"}, "heat of reaction": {"bar": "missed, with an error in a change of 11 kJ for each mole of atoms, against a bar of 8 and 27 for predicting no change", "least_change_taken_as_resolved": "11.1 kJ/mol of atoms"}, "Young's modulus": {"bar": "missed, with an error in a ratio of a factor of 1.33, against a bar of 1.22 and 1.58 for predicting no change", "least_change_taken_as_resolved": "34%"}}}, "warnings": "The compound is in the lowest of the ordered structures that were tried, which isn't always the one that is known, and it may form only when hot or under pressure. Most measured compounds of Cu, Ni, Fe and Co give out more heat than is calculated, so a positive heat needn't mean that one doesn't form. The rivals are the elements and a list of binary compounds, calculated in the same way, with no solid solutions or ternary compounds. Phonons aren't tested.", "volume_change_on_forming_from_the_solid_elements_percent": -3.48, "heat_of_formation_kJ_per_mole_of_atoms": -12.0, "energy_above_its_rivals_kJ_per_mole_of_atoms": -3.98, "rivals_lowest_mixture_by_shares_of_the_atoms": {"Zn": 0.231, "CuZn": 0.769}, "largest_move_of_an_atom_on_relaxing_angstrom": 0.02, "largest_strain_of_the_cells_shape_percent": 0.0, "passes_the_test_of_stability": true, "test_of_stability": "On relaxing, no atom moves by over 0.6 Å and the cell's shape strains by at most 12%. The crystal also lies at most 5 kJ for each mole of atoms above its rivals, or, if the compound without additives already lies above its own rivals, at most 5 kJ more than that.", "volume_cubic_angstrom_per_atom": 12.817, "density_g_per_cm3": 8.379, "structure_before_relaxing": {"cell_angstrom": [[-4.439, 4.439, 4.439], [4.439, -4.439, 4.439], [4.439, 4.439, -4.439]], "symbols": ["Cu", "Cu", "Cu", "Cu", "Cu", "Cu", "Cu", "Cu", "Cu", "Cu", "Zn", "Zn", "Zn", "Zn", "Zn", "Zn", "Zn", "Zn", "Zn", "Zn", "Zn", "Zn", "Zn", "Zn", "Zn", "Zn"], "fractional_positions": [[0.344, 0.344, 0.344], [0.656, 0.0, 0.0], [0.0, 0.0, 0.656], [0.0, 0.656, 0.0], [0.0, 0.3558, 0.3558], [0.6442, 0.0, 0.6442], [0.0, 0.6442, 0.6442], [0.3558, 0.0, 0.3558], [0.6442, 0.6442, 0.0], [0.3558, 0.3558, 0.0], [0.7822, 0.7822, 0.7822], [0.2178, 0.0, 0.0], [-0.0, -0.0, 0.2178], [0.0, 0.2178, 0.0], [0.6506, 0.6506, 0.3744], [0.3494, 0.7238, 0.0], [0.2762, 0.2762, 0.6256], [0.7238, 0.3494, 0.0], [0.3744, 0.6506, 0.6506], [-0.0, 0.3494, 0.7238], [0.6256, 0.2762, 0.2762], [0.0, 0.7238, 0.3494], [0.6506, 0.3744, 0.6506], [0.7238, 0.0, 0.3494], [0.2762, 0.6256, 0.2762], [0.3494, 0.0, 0.7238]]}, "structure_after_relaxing": {"cell_angstrom": [[-4.3676, 4.3676, 4.3676], [4.3676, -4.3676, 4.3676], [4.3676, 4.3676, -4.3676]], "symbols": ["Cu", "Cu", "Cu", "Cu", "Cu", "Cu", "Cu", "Cu", "Cu", "Cu", "Zn", "Zn", "Zn", "Zn", "Zn", "Zn", "Zn", "Zn", "Zn", "Zn", "Zn", "Zn", "Zn", "Zn", "Zn", "Zn"], "fractional_positions": [[0.34464, 0.34464, 0.34464], [0.65536, 0.0, 0.0], [0.0, 0.0, 0.65536], [0.0, 0.65536, 0.0], [0.0, 0.35598, 0.35598], [0.64402, 0.0, 0.64402], [-0.0, 0.64402, 0.64402], [0.35598, 0.0, 0.35598], [0.64402, 0.64402, 0.0], [0.35598, 0.35598, 0.0], [0.78143, 0.78143, 0.78143], [0.21857, 0.0, 0.0], [0.0, 0.0, 0.21857], [0.0, 0.21857, 0.0], [0.65212, 0.65212, 0.37327], [0.34788, 0.72115, 0.0], [0.27885, 0.27885, 0.62673], [0.72115, 0.34788, 0.0], [0.37327, 0.65212, 0.65212], [0.0, 0.34788, 0.72115], [0.62673, 0.27885, 0.27885], [0.0, 0.72115, 0.34788], [0.65212, 0.37327, 0.65212], [0.72115, 0.0, 0.34788], [0.27885, 0.62673, 0.27885], [0.34788, 0.0, 0.72115]]}, "hill_moduli_GPa": {"young": 192.0, "bulk": 125.7, "shear": 77.1}, "elastic_constants_in_the_relaxed_structures_axes_GPa": [[228.2, 74.4, 74.4, -0.0, -0.0, 0.0], [74.4, 228.2, 74.4, -0.0, -0.0, 0.0], [74.4, 74.4, 228.2, -0.0, 0.0, -0.0], [-0.0, -0.0, -0.0, 77.2, -0.0, -0.0], [-0.0, -0.0, 0.0, -0.0, 77.2, -0.0], [0.0, 0.0, -0.0, -0.0, -0.0, 77.2]], "elasticity": "Voigt order xx, yy, zz, yz, xz, xy, with engineering shears, from stresses under strains of about 1% with the atoms relaxed. The moduli are Hill's means for random grains.", "run_times": ["r²SCAN relaxation of the cell, 2 runs (26 atoms): 63 to 79 s each on 16 vCPUs (AMD EPYC).", "r²SCAN relaxation in a strained cell, 3 runs (26 atoms): 141 to 551 s each on 16 vCPUs (AMD EPYC).", "r²SCAN bands in the DFT code (26 atoms): 26 s on 16 vCPUs (AMD EPYC)."]}